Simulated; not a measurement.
{"formula": "Ba4Cu", "space_group": "I4/m", "property": "relaxed structure and formation energy", "method": {"name": "r²SCAN", "program": "dft", "known_error": "On alloys and other crystals with few anions or none in our tests, it missed measured formation enthalpies by 0.05 eV per atom and volumes by 1.5% on average. Its competing phases and elements may have used any of our builds. Put on one zero, their energies agreed within 0.13 meV per atom in nine of ten, but about one magnetic run in fifty ended in another state."}, "notes": ["The hull is built from a list of measured and predicted phases of these elements, in the same method. Most of those were relaxed by a learned potential and then loosely by DFT, which in a few left the potential's cell as it was.", "In our tests the cohesive energies of 22 transition metals missed by 0.4 eV per atom on average, and a compound carries its elements' errors in proportion.", "The states at the Fermi level are averaged over about 0.1 eV.", "The formation energy is relative to bcc Ba and fcc Cu."], "caution": "Some of these results are doubtful; see the notes after them.", "values": {"formation_energy_eV_per_atom": 0.045, "energy_above_hull_meV_per_atom": 61, "cohesive_energy_eV_per_atom": 2.36, "band_gap_eV": 0.0, "states_at_fermi_level_per_eV_per_atom": 0.9, "unenhanced_sommerfeld_coefficient_mJ_per_K2_per_mol_of_atoms": 2.12, "density_g_per_cm3": 4.12, "volume_Å3_per_atom": 49.44, "magnetic_order": "antiferromagnetic", "kind_of_order_is_decided_in_this_method": false, "net_moment_μB_per_formula_unit": 0.0, "dimensions_of_bonding": 3, "is_polar": false, "nearest_neighbours_Å": {"Ba–Cu": 3.45}, "neighbours": {"Ba": "2 Cu at 3.45 Å (75° apart) and 8 Ba (2 at 3.89, 2 at 4.18 and 4 at 4.49 Å)", "Cu": "8 Ba at 3.45 Å [cube]"}, "lowest_mixture_of_other_formulas": [{"formula": "Ba", "share_of_atoms": 0.6}, {"formula": "BaCu", "space_group": "P6_3/mmc", "share_of_atoms": 0.4, "formation_energy_eV_per_atom": -0.039, "structure_is_from": "the Materials Project"}], "energy_above_that_mixture_meV_per_atom": 61}, "structure": {"cell": {"a": 10.87, "c": 4.184}, "sites": [["Ba", "8h", 0.2529, 0.4461, 0], ["Cu", "2a", 0, 0, 0]], "relaxed_in": "r²SCAN", "before_relaxation": {"source": "a guess, made by putting other elements into a known structure and scaling its cell", "space_group": "I4/m", "cell": {"a": 10.771, "c": 4.211}, "sites": [["Ba", "8h", 0.2291, 0.4233, 0], ["Cu", "2a", 0, 0, 0]]}}, "notes_on_the_results": {"notes": ["DFT reaches this structure both by itself and after a learned potential has taken the relaxation's first steps. No distortion of lower symmetry was looked for, except any that an order of spins or orbitals brings, so the crystal may be unstable against one.", "Another structure of this formula, one from Alexandria in space group Cmce, lies 36 meV per atom below the crystal. That structure has a formation energy of 0.009 eV per atom and 55.6 Å³ per atom, and is listed with 10 atoms in its primitive cell. On its own mesh of k-points, that structure's gap is zero in r²SCAN.", "The magnetic order is undecided, since the lowest states are too close to rank with confidence. Only some starts reach its moments, and DFT often gives such a metal moments that the real one lacks, so this one's may not be real."]}, "run_times": {"relaxation_and_ground_state": ["The learned potential PET-MAD, first guess at the structure, which DFT may not use (5 atoms): 10 s on 4 vCPUs (AMD EPYC).", "r²SCAN single point, 10 runs: from 7 s (5 atoms, 192 k-points, light settings) to 62 s (10 atoms, 80 k-points, spin-polarised, light settings) on 4 vCPUs, summing to 4.4 min.", "r²SCAN single point (10 atoms, 96 k-points, spin-polarised, light settings): 95 s on 16 vCPUs (Intel Xeon).", "r²SCAN relaxation, 3 runs (5 atoms): from 22 s (160 k-points, 5 steps) to 73 s (81 k-points, spin-polarised, 6 steps) on 4 vCPUs (Intel Xeon), summing to 2.5 min.", "r²SCAN relaxation, 8 runs: from 7 s (5 atoms, 375 k-points, 4 steps) to 11 min (10 atoms, 96 k-points, spin-polarised, 14 steps) on 16 vCPUs, summing to 20 min.", "r²SCAN single point with band energies (10 atoms, 192 k-points, bands at 80 k-points, spin-polarised): 79 s on 16 vCPUs (Intel Xeon).", "Together these used 6.5 vCPU-hours."]}}